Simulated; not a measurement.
{"property": "core-level binding energies and their shifts (XPS)", "surface": "bare Pt(111)", "species": "SiH2I2 (diiodosilane), after a reaction on the surface. It is split into SiH (bonded to the surface's Pt), H (bonded to the surface's Pt) and 2 × I (bonded to the surface's Pt). Within the adsorbate 1 Si–H and 2 I–Si bonds opened.", "structure_from": "r²SCAN+rVV10 in our DFT code relaxed it, after a search with a learned potential. That search was for the whole adsorbate and met this product on the way, so other products may lie lower, and the barrier to it wasn't calculated. In that functional it lies at -5.02 eV from the clean slab and the free adsorbate.", "series": ["Core levels of the products of the adsorption of the disubstituted silanes, SiH2X2, on bare Pt(111), changing the group X", "Core levels of the products of the adsorption of SiH2I2 on the close-packed faces of bare metals, changing the metal"], "slab": "The slab was cut from the bulk crystal, with 4 atomic layers. The lowest 2 are held at the bulk's places. Here its cell has 64 Pt, Si, 2 H and 2 I in all, on 1.07 nm², which makes 0.94 of the added species per nm².", "definition": "A binding energy is the energy that takes one electron out of that atom's core shell, with the other electrons relaxed and the nuclei held, as in the main line of an X-ray photoelectron spectrum (XPS). It counts from the Fermi level. For a shift from a gas, the clean face's work function is added. A shift is this line less the other, so that a positive one is a higher binding energy. Its initial-state part is the change in the depth of the shell's Kohn–Sham level without a hole, and its final-state part is the rest, which is negative where the hole is better screened. Satellites, multiplets and vibrations are left out.", "method": "Plane-wave PAW DFT in VASP 6.6.1, in r²SCAN, RPBE and PBEsol, all on that one structure, with a cutoff of 450 eV, real-space projectors, Gaussian smearing of 0.15 eV, a Γ-centred 3×3 mesh, and the Coulomb kernel cut off across the vacuum. The PAW files are Pt, Si_GW, H and I. Each energy is the difference of two self-consistent total energies, with and without the hole (ΔSCF). The hole is spherical and has no spin, and the rest of the core is frozen. The runs have no spin. The electron goes to the Fermi level. Our own classical correction, for a charge and its mirror image with the calculated dipole, takes out the repulsion of the hole's periodic images. Charges are Bader's, from critic2, and count the hole's own. They're only a rough guide to a shift, since a hole makes its atom's basin swell, and the border between two atoms of one element moves easily. So a species' gain of Bader electrons overstates what the hole draws from the slab, most of all where its atom is bonded to the surface. A bond here is a distance within about 0.4 Å of the sum of two covalent radii. For H that is 0.3 Å, so a line's fragment may be named without an H that bridges to the surface.", "scale": "The calculation gives only differences, so each functional is made to match one measured line of each element, which no shift depends on: Si 2p3/2 at 107.1 eV in SiH4 gas (our estimate from the 107.3 eV that Ozaki et al., 2016 give for Si 2p, which we take for the doublet's centre); I 3d5/2 at 627.56 eV in HI gas (as given by Beach, 1985); Pt 4f7/2 at 71.07 eV from the Fermi level in platinum (as given by NIST Technical Note 1289).", "known_errors": "Our lab check was on faces of metals, clean and with atoms or small molecules. r²SCAN missed 19 measured shifts of the substrate's own top atoms by 0.07 eV on average, or 20% of their mean size (RPBE by 0.06 eV and PBEsol by 0.06 eV), and by 0.1 at most, and had the right sign in 15 of the 15 of 0.2 eV or more. It missed 34 binding energies by 0.20 eV on average, or 0.05% (RPBE by 0.26 eV and PBEsol by 0.27 eV), and by 0.7 at most. In a change of those from one species or surface to another it missed by 0.29 eV, or 23% of the changes' mean size. That met our own marks. It had no case like this one, with such a species on this sort of substrate, so these values' errors may be larger. On the molecules by which we chose the PAW files, r²SCAN's shifts differed on average from those of all-electron PySCF, whose whole core relaxes, by 0.18 eV for Si (7%; 6 molecules; 0.11 eV in the final-state part alone), 0.05 eV for I (1%; 3 molecules; 0.32 eV in the final-state part alone) and 0.03 eV for Pt (2%; 3 molecules; 0.05 eV in the final-state part alone). In tests on Al, Cu or Ru, a line moved by 0.02 eV on average and 0.07 at most with the holes twice as far apart, at the same coverage (6 holes, in PBEsol); by 0.01 eV on average and 0.02 at most with a finer k-mesh (6 holes, in PBEsol); by 0.04 eV on average and 0.14 at most with a cutoff of 600 eV and exact projectors (6 holes, in r²SCAN). At the top of a tall species the holes' distance moved one by 0.11 eV. No thicker slab of a metal was tested. No shift of a surface species from a free molecule was checked against measurements, and such a one also has the error of the face's vacuum level. The lines are for this coverage, and include the field of the species in the other cells. In three PBEsol tests outside metals, a quarter of the coverage moved a line by 0.14 to 0.37 eV, or 14 to 27% of the species' change to the vacuum level. A line also depends on its structure: bonds 0.02 Å shorter moved one molecule's Hf 4f by 0.22 eV.", "substrate": {"about": "Its own lines are of a hole in a supercell of 64 atoms of the bulk crystal, at the slab's calculated lattice. The scales' crystals have lattices of their own, so even a pure metal's line can differ a little from the one that sets its scale.", "binding_energy_eV": {"Pt 4f7/2": {"r²SCAN": 71.06, "RPBE": 71.06, "PBEsol": 71.06}}, "clean_face's_work_function_eV": {"r²SCAN": 5.79, "RPBE": 5.53, "PBEsol": 5.84}, "work_function_with_the_species_in_r²SCAN_eV": 4.7}, "lines": [{"line": "Si 2p3/2", "atom": "Si1", "which_is": "Si in SiH, bonded to H, and to 3 Pt of the surface", "atoms_like_it_with_itself": 1, "bond_lengths_ang": {"H": [1.49], "surface Pt": [2.26, 2.27, 2.29]}, "height_over_the_clean_face's_outermost_heavy_atom_ang": 1.7, "binding_energy_eV": {"r²SCAN": 99.61, "RPBE": 99.65, "PBEsol": 99.73}, "shifts": [{"from": "free SiH2I2's Si bonded to 2 H and 2 I", "eV": {"r²SCAN": -2.63, "RPBE": -2.67, "PBEsol": -2.4}, "initial-state_part_in_r²SCAN_eV": 0.28, "final-state_part_in_r²SCAN_eV": -2.91}], "in_r²SCAN": {"bader_charge_without_and_with_the_hole_e": [2.11, 0.76], "species'_gain_of_bader_electrons_with_the_hole": 2.03, "correction_for_the_hole's_images_already_included_eV": 0.0}}, {"line": "I 3d5/2", "atom": "I2", "which_is": "I, bonded to 3 Pt of the surface", "atoms_like_it_with_itself": 2, "bond_lengths_ang": {"surface Pt": [2.69, 2.7, 2.7]}, "height_over_the_clean_face's_outermost_heavy_atom_ang": 2.1, "binding_energy_eV": {"r²SCAN": 619.56, "RPBE": 619.63, "PBEsol": 619.64}, "shifts": [{"from": "free SiH2I2's I bonded to Si", "eV": {"r²SCAN": -1.29, "RPBE": -1.43, "PBEsol": -1.18}, "initial-state_part_in_r²SCAN_eV": 2.06, "final-state_part_in_r²SCAN_eV": -3.35}], "in_r²SCAN": {"bader_charge_without_and_with_the_hole_e": [0.08, 0.19], "species'_gain_of_bader_electrons_with_the_hole": 0.92, "correction_for_the_hole's_images_already_included_eV": 0.0}}, {"line": "Pt 4f7/2", "atom": "Pt3", "which_is": "surface Pt bonded to H and 9 Pt, and to Si of the species", "atoms_like_it_with_itself": 1, "bond_lengths_ang": {"H": [1.74], "Pt": "2.73 to 2.97", "species Si": [2.29]}, "height_over_the_clean_face's_outermost_heavy_atom_ang": 0.2, "binding_energy_eV": {"r²SCAN": 71.72, "RPBE": 71.64, "PBEsol": 71.59}, "shifts": [{"from": "the substrate's own line", "eV": {"r²SCAN": 0.66, "RPBE": 0.58, "PBEsol": 0.53}, "initial-state_part_in_r²SCAN_eV": 0.15, "final-state_part_in_r²SCAN_eV": 0.51}], "in_r²SCAN": {"bader_charge_without_and_with_the_hole_e": [-0.41, -0.28], "correction_for_the_hole's_images_already_included_eV": 0.0}}, {"line": "Pt 4f7/2", "atom": "Pt4", "which_is": "surface Pt bonded to H and 9 Pt", "atoms_like_it_with_itself": 1, "bond_lengths_ang": {"H": [1.74], "Pt": "2.73 to 2.83"}, "height_over_the_clean_face's_outermost_heavy_atom_ang": 0.1, "binding_energy_eV": {"r²SCAN": 71.0, "RPBE": 70.97, "PBEsol": 70.95}, "shifts": [{"from": "the substrate's own line", "eV": {"r²SCAN": -0.06, "RPBE": -0.09, "PBEsol": -0.11}, "initial-state_part_in_r²SCAN_eV": -0.31, "final-state_part_in_r²SCAN_eV": 0.25}], "in_r²SCAN": {"bader_charge_without_and_with_the_hole_e": [-0.05, 0.01], "correction_for_the_hole's_images_already_included_eV": 0.0}}, {"line": "Pt 4f7/2", "atom": "Pt5", "which_is": "surface Pt bonded to 9 Pt, and to Si of the species", "atoms_like_it_with_itself": 2, "bond_lengths_ang": {"Pt": "2.74 to 2.91", "species Si": [2.27]}, "height_over_the_clean_face's_outermost_heavy_atom_ang": 0.1, "binding_energy_eV": {"r²SCAN": 71.39, "RPBE": 71.32, "PBEsol": 71.29}, "shifts": [{"from": "the substrate's own line", "eV": {"r²SCAN": 0.33, "RPBE": 0.26, "PBEsol": 0.23}, "initial-state_part_in_r²SCAN_eV": -0.1, "final-state_part_in_r²SCAN_eV": 0.43}], "in_r²SCAN": {"bader_charge_without_and_with_the_hole_e": [-0.48, -0.34], "range_of_the_like_atoms'_initial-state_shifts_from_this_one_eV": [0.0, 0.08], "correction_for_the_hole's_images_already_included_eV": 0.0}}, {"line": "Pt 4f7/2", "atom": "Pt6", "which_is": "surface Pt bonded to 9 Pt, and to I of the species", "atoms_like_it_with_itself": 6, "bond_lengths_ang": {"Pt": "2.68 to 2.93", "species I": [2.7]}, "height_over_the_clean_face's_outermost_heavy_atom_ang": 0.0, "binding_energy_eV": {"r²SCAN": 71.0, "RPBE": 70.98, "PBEsol": 70.97}, "shifts": [{"from": "the substrate's own line", "eV": {"r²SCAN": -0.06, "RPBE": -0.08, "PBEsol": -0.09}, "initial-state_part_in_r²SCAN_eV": -0.2, "final-state_part_in_r²SCAN_eV": 0.14}], "in_r²SCAN": {"bader_charge_without_and_with_the_hole_e": [-0.05, 0.01], "range_of_the_like_atoms'_initial-state_shifts_from_this_one_eV": [-0.06, 0.05], "correction_for_the_hole's_images_already_included_eV": 0.0}}], "agreement_of_the_functionals": {"shifts_whose_sign_they_agree_on": 4, "shifts_whose_sign_they_disagree_on": 0, "other_shifts_within_0.1_eV_of_zero_in_one_or_more": 2, "their_mean_span": "0.14 eV, or 16% of the shifts' mean size"}, "clean_face's_top_atoms'_binding_energies_in_r²SCAN_eV": ["Pt bonded to 9 Pt, 0.0 Å deep: 70.72", "Pt bonded to 12 Pt, 2.3 Å deep: 71.01"], "structure": {"about": "In Å, with z along the outward normal. The atoms with lines are numbered, and the rest of the species and the slab's nearest atoms follow.", "cell_ang": [[11.102, 0.0, 0.0], [-5.551, 9.615, 0.0], [0.0, 0.0, 20.0]], "atoms": ["Si1 0.00 0.00 0.00", "I2 -0.09 4.89 0.43", "Pt3 -1.53 0.87 -1.46", "Pt4 -4.25 0.84 -1.65", "Pt5 1.37 0.84 -1.60", "Pt6 1.39 5.72 -1.67", "H 0.04 0.00 1.49", "I 4.13 2.47 0.42", "H -2.97 0.81 -0.48", "Pt -0.07 -1.64 -1.56", "Pt 5.56 3.30 -1.69", "Pt 2.71 8.05 -1.71", "Pt -1.54 5.71 -1.68", "Pt -0.10 3.19 -1.67", "Pt 4.10 0.75 -1.68", "Pt 2.66 3.28 -1.71", "Pt 2.67 6.44 -3.97", "Pt 4.12 5.68 -1.72", "Pt -0.06 8.05 -1.72", "Pt 2.70 -1.58 -1.68", "Pt -2.85 3.28 -1.73", "Pt -5.61 1.63 -3.97", "Pt 2.67 1.62 -3.97", "Pt -2.83 1.62 -3.96", "Pt -0.08 6.45 -3.99", "Pt -4.23 -0.76 -3.99", "Pt 1.33 4.03 -3.95", "Pt -0.10 1.66 -3.90", "Pt 1.30 -0.76 -3.96", "Pt -1.45 -0.75 -3.95"]}, "run_times": ["the ground state of a slab in VASP, in PBEsol and then RPBE and then r²SCAN (69 atoms): 1,786 s on 16 vCPUs (AMD EPYC).", "a core hole of a slab in VASP, in PBEsol and then RPBE and then r²SCAN, 6 runs (69 atoms): 1,258 to 2,466 s each on 16 vCPUs (AMD EPYC)."]}